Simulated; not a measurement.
{"formula": "Ba2MgWO6", "space_group": "Fm-3m", "property": "relaxed structure and ground state", "method": {"name": "LDA", "program": "dft", "in_general": "The crystal is relaxed with density functional theory in a plane-wave PAW code, using LDA, the local density approximation, with spin. DFT starts from a learned potential's guess (PET-MAD or PET-OMat) where that lies near the starting structure, and from the starting structure too where the guess goes far. A few collinear magnetic orders are tried wherever a moment survives, and the relaxation keeps the starting symmetry unless such an order lowers it. All this is at 0 K, for perfectly ordered crystals, without zero-point energy, spin–orbit coupling, a Hubbard U or long-range dispersion forces.", "caveats": ["Its PAW files were made for PBE, and in tests two programs' LDA formation energies typically differed by 0.01 eV per atom, and by 0.02 in oxides."]}, "values": {"volume_Å3_per_atom": 12.74, "density_g_per_cm3": 7.55, "formation_energy_eV_per_atom": -3.126, "band_gap_eV": 2.93, "least_direct_gap_eV": 2.98, "magnetic_order": "none"}, "structure": {"cell": {"a": 7.987}, "sites": [["Ba", "8c", 0.25, 0.25, 0.25], ["Mg", "4a", 0, 0, 0], ["W", "4b", 0.5, 0.5, 0.5], ["O", "24e", 0.2601, 0, 0]], "relaxed_in": "LDA", "starting_structure": "a measured one from the Crystallography Open Database", "before_relaxation": {"space_group": "Fm-3m", "cell": {"a": 8.108}, "sites": [["Ba", "8c", 0.25, 0.25, 0.25], ["Mg", "4a", 0, 0, 0], ["W", "4b", 0.5, 0.5, 0.5], ["O", "24e", 0.262, 0, 0]]}}, "measured": ["Measured at an unlisted temperature: a = 8.108 Å (Day et al., Journal of Solid State Chemistry, 2011; COD 1563080). The relaxed volume is 4.4% smaller. In the measured cell, the relaxed fractional coordinates put every atom within 0.02 Å of its measured place."], "notes_on_the_results": {"notes": ["Relaxed Ba₂MgWO₆: space group Fm-3m, 10 atoms in the primitive cell, 12.74 Å³ per atom, 7.55 g/cm³", "Neighbours: Ba has 12 O at 2.82 Å [BaO₁₂ cuboctahedron]. Mg has 6 O at 2.08 Å [MgO₆ octahedron]. W has 6 O at 1.92 Å [WO₆ octahedron]. O has 1 W at 1.92 Å, 1 Mg at 2.08 Å and 4 Ba at 2.82 Å. The shortest Ba–Mg distance is 3.46 Å, Ba–W 3.46 Å, Ba–Ba 3.99 Å and Mg–W 3.99 Å.", "Formation energy: −3.126 eV per atom, from bcc Ba (space group Im-3m), hcp Mg (space group P6_3/mmc), bcc W (space group Im-3m) and O₂ molecules.", "Magnetism: no moments survive from a start with parallel spins.", "Band gap (LDA): 2.93 eV, indirect, from Γ to X. The least direct gap is 2.98 eV, at X."]}, "run_times": {"this_calculation": ["LDA single point, 2 runs (10 atoms): 4 s (7×7×7 k-mesh) and 5 s (4×4×4 k-mesh, spin-polarised) on 4 vCPUs (AMD EPYC).", "LDA relaxation (10 atoms, 4×4×4 k-mesh, 5 steps): 6 s on 4 vCPUs (AMD EPYC).", "LDA single point with band energies, 2 runs (10 atoms, 4×4×4 k-mesh): 2 s (bands at 6 k-points) and 3 s (bands at 33 k-points) on 4 vCPUs (AMD EPYC).", "Together these used 80 vCPU-seconds."]}}